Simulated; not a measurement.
{"formula": "PtS2", "space_group": "P-3m1", "property": "the optical frequencies, with the atoms that move in each", "method": {"name": "lattice dynamics at Γ, starting from the crystal as relaxed in BEEF-vdW", "program": "VASP 6.6.1", "run_in": "BEEF-vdW", "as_run": ["VASP calculated the vibrations at Γ from displacements in BEEF-vdW, for the relaxed crystal."], "in_general": "The harmonic frequencies at the zone centre of the primitive cell are calculated in the ground state's own method and magnetic order, for a metal or an insulator. They leave out the longitudinal shift, anharmonicity and the rest of the zone, so they can't show that a crystal is stable. Against 15 or more crystals' measurements, r²SCAN's and HSE06's highest frequency was typically 2 or 3% off, more if soft. Our DFT code gives the force constants, or VASP the forces on displaced atoms, from which our own scripts take them. The scripts impose the crystal's symmetry and the acoustic sum rule, and find the modes."}, "notes": ["VASP calculated the vibrations at Γ from displacements in BEEF-vdW, for the relaxed crystal."], "structure": {"cell": {"a": 3.584, "c": 5.862}, "sites": [["Pt", "1a", 0, 0, 0], ["S", "2d", "1/3", "2/3", 0.2124]], "relaxed_in": "BEEF-vdW", "starting_structure": "a measured one from the Crystallography Open Database"}, "values": {"lowest_optical_vibration_at_Γ_in_cm⁻¹": 279, "highest_vibration_at_Γ_without_the_longitudinal_shift_in_cm⁻¹": 319}, "notes_on_the_results": {"notes": ["Optical vibrations at Γ in cm⁻¹, each with the element that has the largest share of its kinetic energy: 279 (×2, 100% S), 294 (×2, 75% S), 312 (75% S), 319 (100% S). In a polar crystal these are the transverse frequencies.", "Each element's frequency in cm⁻¹, if one of its atoms moved in every primitive cell, all in step, with the other atoms held, as a root mean square over sites and directions: Pt 149 and S 277. That leaves out the forces between an atom and its own copies, the nearest 3.6 Å away, so an atom that moved alone could be far faster. The root mean square of all the frequencies at Γ, with the three acoustic ones as zero, is 242 cm⁻¹."]}, "run_times": {"this_calculation": ["VASP, BEEF-vdW forces in one displaced cell for Γ phonons, 3 runs (3 atoms, 450 k-points): 40 to 50 s each on 16 vCPUs, summing to 2.2 min."]}}